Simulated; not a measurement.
{"film": "amorphous In–Ga–Zn oxide (In:Ga:Zn = 2:3:1)", "defect": "one H in an oxygen vacancy", "method": "Plane-wave PAW DFT in VASP 6.6.1, with the potentials In_d, Ga_d_GW, Zn, O and H, at 450 eV, in a periodic amorphous cell of about 72 metal atoms, made self-consistent at the one k-point (¼, ¼, ¼). Each run begins with a rough one in PBEsol, which in a charged cell gives a BRMIX warning, as it starts from neutral atoms. Every run is a single point at a structure that r²SCAN relaxed in our DFT code, in a cell that a learned potential had quenched. A defect's structure is a minimum from a search about one site. It needn't be the lowest there, nor its charge the stable one. The cell has one defect for about 100 O, and a uniform background cancels any charge. Its O are matched to the perfect film's by the least movement, which also names any vacant site, and a distance from the defect is from the nearest of that site and its H. r²SCAN and LAK are meta-GGAs, and HSE06 is a screened hybrid. A hyperfine coupling, as ESR or ENDOR sees it, is between the cell's one unpaired electron and a nucleus, with the atoms at rest, scalar relativity and no spin–orbit coupling. It has an isotropic (Fermi contact) part and a dipolar one, and its principal values include both. The core's polarisation is included for O, and left out for the metals. The nuclear g-factors are 5.586 for ¹H, −0.758 for ¹⁷O, 1.231 for ¹¹⁵In, 1.344 for ⁶⁹Ga and 0.350 for ⁶⁷Zn, from PySCF's table. An atom's spin is that within its own sphere, so the atoms' spins add up to less than one, and H's small sphere holds only about 37% of a neutral H atom's. The spread is the share of the atoms over which the spin lies, by the participation ratio of their spins' sizes. The pattern's standard deviation is that in field of all the ESR lines together, resolved splittings included, from the couplings of all the cell's In, Ga and H, taken as those isotopes, over all directions, at a g of 2 and in a much greater field. It isn't one line's width, and where one nucleus gives most of it, ESR may see separate lines. In, Ga and Zn count as bonded to O within 2.65, 2.35 and 2.5 Å, and to H within 2.45, 2.2 and 2.25, and H to O within 1.3.", "film's_making": "The film is modelled by 8 cubic, periodic and stoichiometric cells of 174 atoms, with no surface and no hydrogen of their own. A learned potential cooled each from a melt, at 10 K/ps from 1,900 to 700 K, at no pressure. r²SCAN relaxed the cells to zero pressure, though a cube keeps a shear stress of about 1 GPa, and aged them: it put a vacancy (neutral, and +2) or a proton at each O, or a hydride beside each metal atom, relaxed, undid that and relaxed again, and kept any form that was over 0.04 eV lower with no O–O or metal–metal bond. A wider search can still find lower ones. A sputtered or ALD film isn't made so, and its structure may differ.", "known_errors": "Such a form is almost never the stable one, and many sites have none. Of about 2,100, 99% lay over the mean of the two neighbouring charges in HSE06, and a neutral H atom by 1.7 to 3.2 eV. In eight small radicals in r²SCAN, each element's largest principal values were on average within 3% of those of PySCF with all electrons. In another, whose spin lies in a p orbital of O, r²SCAN's isotropic part there was 50% too large, and HSE06's 4%. At a Zn with spin in its d shell, the core's term that is left out can exceed the isotropic coupling. In six defects' cells in r²SCAN, four k-points moved the largest isotropic coupling by at most 3%, though in three the gap closed, so a larger cell, which wasn't tried, might not hold the electron so. LAK's and HSE06's values are at r²SCAN's structure, and would differ at their own. No second code has repeated a film.", "lab_check": "Against the largest principal values at ten nuclei, of interstitial Zn in ZnSe, H in CaF₂, muonium in MgO and the radicals ZnH, GaO and InO, HSE06's median miss was 5%, with eight within 30%, which passes our bars of 15% and three quarters. r²SCAN's was 5%, and LAK's 6%. But the only Ga and In among them, in GaO and InO, were 46 and 68% too small in HSE06, 30 and 44% in r²SCAN, and 10 and 12% in LAK. We found no measured coupling of a vacancy, or in a film.", "series": "Hyperfine couplings: single H atoms in oxygen vacancies in amorphous In–Ga–Zn oxide (In:Ga:Zn = 2:3:1)", "cell": {"name": "cell 3, site 101", "atoms_with_no_defect": "In24 Ga36 Zn12 O102", "side_Å": 12.95, "film's_density_g/cm³": 5.81}, "charge": "0", "hydrogen_is": "H on metal", "metals_about_the_vacant_site_in_the_perfect_film": "Ga2Zn", "atoms_within_4_Å_of_the_defect_or_described_below,_by_their_numbers_in_this_cell,_xyz_in_Å": "the vacant site: -0.51 2.90 -0.68; H 173: 0.00 0.00 0.00; Ga 52: 1.17 -0.39 -0.92; Zn 68: -2.28 2.11 0.12; In 13: 0.04 4.08 1.03; O 142: -2.01 0.32 0.95; Ga 32: -0.73 0.06 2.28; In 15: 0.44 2.76 -3.03; Zn 66: -2.24 -1.10 -0.74; O 80: 0.10 -1.58 2.09; O 88: 0.04 4.69 -2.54; O 81: 1.48 1.31 -1.79; O 163: 2.37 -1.21 0.27; O 78: -1.40 -0.29 -2.35; O 161: 2.01 3.51 0.31; O 133: -2.86 3.67 0.97; O 119: -1.02 -2.79 -0.52; O 159: 1.12 -1.62 -2.33; O 129: -1.57 5.83 -0.48; O 90: 0.41 1.33 2.87; O 140: -3.31 1.52 -1.41; Ga 28: 1.97 -1.59 2.03; Ga 48: 2.69 2.50 -1.04; Ga 25: -0.89 -2.96 1.32; O 72: -1.30 2.15 -3.90; Ga 40: -2.49 1.06 -3.03; O 105: 2.59 3.78 -2.46; Ga 45: -0.20 -1.05 -3.53; Ga 39: -1.19 6.22 -2.29; Ga 34: 1.70 5.58 -2.42; O 155: 1.06 5.98 1.13; In 11: -3.61 5.48 0.06; In 21: 3.06 5.29 0.70", "electrons": "one more than O²⁻, OH⁻, H⁻ and H₂ need", "spin's_spread": {"r²SCAN": 0.029, "LAK": 0.029, "HSE06": 0.025}, "atom_with_the_most_spin_in_its_sphere": {"r²SCAN": "In 13", "LAK": "In 13", "HSE06": "In 13"}, "nuclei,_which_are_any_H_and_the_atoms_with_the_most_spin_or_contact_density": [{"nucleus": "¹H of atom 173", "neighbours_(and_how_many_O_each_metal_has)": "Ga at 1.54 Å (3 O); nearest O at 2.24 and 2.62 Å", "spin_in_s,_p_and_d": {"r²SCAN": "0.002 0.000 0.000", "LAK": "0.002 0.000 0.000", "HSE06": "0.001 0.000 0.000"}, "isotropic_coupling_MHz": {"r²SCAN": 6.5, "LAK": 6.4, "HSE06": 5.1}, "principal_values_MHz": {"r²SCAN": [5.1, 5.4, 9.1], "LAK": [4.9, 5.3, 9.0], "HSE06": [3.6, 3.9, 7.9]}}, {"nucleus": "¹¹⁵In of atom 13", "neighbours": "O at 2.09, 2.16 and 2.17 Å; nearest metal Zn at 3.15 Å", "from_the_defect_Å": 2.15, "in_the_perfect_film": "O at 2.04, 2.10, 2.14 and 2.17 Å; nearest metal Zn at 3.15 Å", "moved_from_there_Å": 0.18, "spin_in_s,_p_and_d": {"r²SCAN": "0.183 0.084 -0.004", "LAK": "0.195 0.089 -0.008", "HSE06": "0.214 0.083 -0.001"}, "isotropic_coupling_MHz": {"r²SCAN": 5739, "LAK": 5862, "HSE06": 6098}, "principal_values_MHz": {"r²SCAN": [5656, 5663, 5899], "LAK": [5773, 5782, 6033], "HSE06": [6008, 6018, 6268]}}, {"nucleus": "¹⁷O of atom 133", "neighbours_(and_how_many_O_each_metal_has)": "Zn at 1.87 Å (3 O), In at 2.15 Å (5 O), In at 2.20 Å (6 O)", "from_the_defect_Å": 2.97, "in_the_perfect_film": "Zn at 1.96 Å (4 O), In at 2.13 Å (5 O), In at 2.15 Å (6 O)", "moved_from_there_Å": 0.08, "spin_in_s,_p_and_d": {"r²SCAN": "0.010 0.092 0.000", "LAK": "0.011 0.099 0.000", "HSE06": "0.010 0.086 0.000"}, "isotropic_coupling_MHz": {"r²SCAN": -88, "LAK": -94, "HSE06": -87}, "principal_values_MHz": {"r²SCAN": [-70, -71, -124], "LAK": [-76, -77, -128], "HSE06": [-69, -70, -121]}}, {"nucleus": "¹⁷O of atom 161", "neighbours_(and_how_many_O_each_metal_has)": "Ga at 1.82 Å (4 O), In at 2.10 Å (6 O), In at 2.17 Å (3 O)", "from_the_defect_Å": 2.78, "in_the_perfect_film": "Ga at 1.82 Å (4 O), In at 2.08 Å (6 O), In at 2.17 Å (4 O)", "moved_from_there_Å": 0.18, "spin_in_s,_p_and_d": {"r²SCAN": "0.007 0.050 0.000", "LAK": "0.007 0.054 0.000", "HSE06": "0.008 0.050 0.000"}, "isotropic_coupling_MHz": {"r²SCAN": -65.8, "LAK": -66.8, "HSE06": -67.1}, "principal_values_MHz": {"r²SCAN": [-55.8, -55.9, -85.5], "LAK": [-57.0, -57.2, -86.2], "HSE06": [-56.9, -57.2, -87.2]}}, {"nucleus": "⁶⁷Zn of atom 68", "neighbours": "O at 1.87, 1.93 and 1.99 Å; nearest metal Ga at 3.06 Å", "from_the_defect_Å": 2.1, "in_the_perfect_film": "O at 1.89, 1.94, 1.96 and 2.34 Å; nearest metal Ga at 2.89 Å", "moved_from_there_Å": 0.43, "spin_in_s,_p_and_d": {"r²SCAN": "0.006 0.012 0.012", "LAK": "0.003 0.011 0.014", "HSE06": "0.006 0.012 0.010"}, "isotropic_coupling_MHz": {"r²SCAN": 26.3, "LAK": 14.1, "HSE06": 25.0}, "principal_values_MHz": {"r²SCAN": [20.9, 24.7, 33.3], "LAK": [8.3, 12.1, 21.9], "HSE06": [20.0, 23.2, 31.6]}}, {"nucleus": "¹¹⁵In of atom 21", "neighbours": "O at 2.10, 2.13, 2.16, 2.21, 2.23 and 2.36 Å; nearest metal Ga at 3.03 Å", "from_the_defect_Å": 4.51, "in_the_perfect_film": "O at 2.08, 2.14, 2.16, 2.21, 2.24 and 2.35 Å; nearest metal Ga at 3.01 Å", "moved_from_there_Å": 0.05, "spin_in_s,_p_and_d": {"r²SCAN": "0.003 0.001 0.000", "LAK": "0.003 0.001 0.000", "HSE06": "0.003 0.001 0.000"}, "isotropic_coupling_MHz": {"r²SCAN": 89.7, "LAK": 74.6, "HSE06": 81.8}, "principal_values_MHz": {"r²SCAN": [88.1, 88.7, 92.2], "LAK": [72.9, 73.5, 77.5], "HSE06": [80.2, 80.8, 84.3]}}, {"nucleus": "¹¹⁵In of atom 11", "neighbours": "O at 2.07, 2.09, 2.14, 2.15 and 2.46 Å; nearest metal In at 3.27 Å", "from_the_defect_Å": 4.1, "in_the_perfect_film": "O at 2.06, 2.10, 2.13, 2.13 and 2.62 Å; nearest metal In at 3.20 Å", "moved_from_there_Å": 0.12, "spin_in_s,_p_and_d": {"r²SCAN": "0.003 0.000 0.000", "LAK": "0.003 -0.001 0.000", "HSE06": "0.003 0.000 0.000"}, "isotropic_coupling_MHz": {"r²SCAN": 98.3, "LAK": 69.8, "HSE06": 84.1}, "principal_values_MHz": {"r²SCAN": [97.8, 97.9, 99.3], "LAK": [69.3, 69.5, 70.7], "HSE06": [83.4, 83.5, 85.2]}}], "ESR_pattern's_standard_deviation_mT": {"whole": {"r²SCAN": 589.2, "LAK": 601.8, "HSE06": 626.0}, "without_the_nucleus_that_adds_most": {"r²SCAN": 15.1, "LAK": 11.9, "HSE06": 13.1}}, "run_times": ["r²SCAN single point with spin, and hyperfine couplings, in VASP (174 atoms): 1,581 s on 16 vCPUs (Intel Xeon).", "LAK single point with spin, and hyperfine couplings, in VASP (174 atoms): 3,518 s on 16 vCPUs (AMD EPYC).", "HSE06 single point with spin, and hyperfine couplings, in VASP (174 atoms): 4,954 s on 32 vCPUs (AMD EPYC)."]}